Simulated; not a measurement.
{"formula": "KPdHCl6", "space_group": "P-1", "property": "Bader charges", "method": {"name": "r²SCAN+rVV10, with Bader's analysis of the density", "program": "our DFT code", "known_error": "In our tests on over 100 crystals, our DFT code's and VASP's mean charges of an element differed by 0.01 e in the median, and by about 0.3 e at most, in perchlorates, where our DFT code's match a calculation with all the electrons."}, "notes": ["Sites are numbered by element in the order of the structure's list, and are given only where an element's atoms differ by 0.05 e or more.", "A Bader charge is not an oxidation state: in a salt it's usually smaller, and in an alloy it also counts how the atoms share the space.", "Our own script averages the atoms' charges, and gives any maximum of the density on a bond between two like atoms of a non-metal or metalloid to those atoms.", "The remaining notes are on the crystal's structure and ground state.", "In our tests on compounds of Rh, Ir, Pd, Pt or Au with oxygen or a halogen, the gap in r²SCAN+rVV10 was typically 30 to 50% narrower than HSE06's, which may itself be too wide."], "caution": "The crystal's structure or ground state is in some doubt; see the notes after the results.", "values": {"mean_charges_e": {"K": 0.89, "Pd": 1.03, "H": 0.43, "Cl": -0.39}, "charges_of_unlike_sites_e": {"Cl1": -0.42, "Cl2": -0.32, "Cl3": -0.43}, "mean_basin_volumes_Å3": {"K": 21.8, "Pd": 12.6, "H": 2.3, "Cl": 27.7}}, "structure": {"cell": {"a": 5.86, "b": 5.907, "c": 6.335, "alpha": 74.87, "beta": 75.58, "gamma": 93.33}, "sites": [["K", "1a", 0, 0, 0], ["Pd", "1h", 0.5, 0.5, 0.5], ["H", "1g", 0, 0.5, 0.5], ["Cl", "2i", 0.2596, 0.5542, 0.8316], ["Cl", "2i", 0.1654, 0.3125, 0.4488], ["Cl", "2i", 0.4353, 0.8597, 0.2797]], "relaxed_in": "r²SCAN+rVV10", "starting_structure": "a calculated one from the Alexandria database"}, "ground_state": {"method": "r²SCAN+rVV10", "program": "our DFT code", "energy_above_hull_meV_per_atom": 50, "magnetic_order": "none"}, "notes_on_the_results": {"notes": ["The remaining notes are on the crystal's structure and ground state.", "The crystal's relaxation moved far from the starting structure."]}, "run_times": {"this_property": ["Our DFT code, r²SCAN+rVV10 single point with Bader charges (9 atoms, 200 k-points): 14 s on 16 vCPUs (Intel Xeon)."]}}